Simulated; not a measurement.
{"formula": "MnFeSi", "space_group": "Pnma", "property": "magnetocrystalline anisotropy and orbital moments", "method": {"name": "r²SCAN with spin–orbit coupling, in the projected form, by second variation, summed by tetrahedra, without the spins' canting", "program": "dft", "known_error": "On 20 ferromagnetic metals in our tests, given their measured structures and orders, it had the measured easy direction for 16 and the anisotropy constant within a factor of two for 10, but another order can reverse its sign. r²SCAN has no unique form for spins that can tilt. On 60 random magnets with small cells, in the DFT code but with smearing, older PAW data and coarser k-meshes, the spin–orbit part in its multicollinear form, which we trust less, differed from the projected form's by a median of 21%, and had the other sign for 6."}, "notes": ["These values belong to the calculated collinear order, which may well not be the real one, and another order would have others.", "The anisotropy field is 2K/M, the magnetic hardness is √(K/μ₀M²), and the bound on the energy product is for a coercivity as large as that field.", "The anisotropy is for 0 K, and includes the dipolar energy. We haven't tested the orbital moments against measurements.", "The remaining notes are on the crystal's structure and ground state.", "r²SCAN can give a metal moments that are too large, or that the real one lacks, and can choose the wrong order.", "r²SCAN's large moments on Mn made several metals' volumes over 5% too large in our tests."], "caution": "The crystal's structure or ground state is in some doubt; see the notes after the results.", "structure": {"cell": {"a": 6.325, "b": 3.16, "c": 7.346}, "sites": [["Mn", "4c", 0.0483, 0.25, 0.164], ["Fe", "4c", 0.1291, 0.25, 0.5678], ["Si", "4c", 0.2522, 0.25, 0.8652]], "relaxed_in": "r²SCAN", "starting_structure": "a calculated one from the Open Quantum Materials Database"}, "values": {"anisotropy_constant_MJ_per_m3": 0.75, "anisotropy_energy_meV_per_magnetic_atom": 0.086, "easy_axis": "b", "hard_axis": "a", "direction_is_clear_of_the_k_point_error": true, "anisotropy_field_T": 1.2, "magnetic_hardness_parameter": 0.61, "bound_on_the_energy_product_kJ_per_m3": 509, "spin_magnetisation_T": 1.6, "orbital_moments_μB": {"spins along b": {"Mn": 0.025, "Fe": 0.053}, "spins along c": {"Mn": 0.021, "Fe": 0.048}}}, "ground_state": {"method": "r²SCAN", "program": "dft", "energy_above_hull_meV_per_atom": 0, "magnetic_order": "ferromagnetic"}, "notes_on_the_results": {"notes": ["Spin–orbit coupling is added to the collinear state by second variation. In r²SCAN the spin moments within atomic spheres are Mn 3.14, Fe 2.13, Si −0.14 μB. The magnetic atoms are taken to be those of Mn and Fe.", "The easiest direction is b. Spins along c cost 0.086 meV per magnetic atom more, and along a, the hardest, 0.093. The barrier between the first two is K = 0.75 MJ/m³, to within about 0.01 from the k-points and how they are summed.", "In meV per magnetic atom, the energy along c less that along b is made of +0.078 from spin–orbit coupling in second variation with smearing, +0.002 from removing the smearing and +0.006 from the dipolar fields between the atoms (without a sample's shape). Half the change in each element's spin–orbit energy is Mn +0.019, Fe +0.057, Si +0.001. That splits what two elements cause together equally between them, and would add up to the first part if second order were exact.", "Orbital moments are means over a site's atoms, projected on orthogonalised (Löwdin) atomic orbitals, in second variation, and positive where parallel to the atom's spin.", "The dipolar part is summed over the spin density of the run without spin–orbit coupling. It leaves out each atom's field on itself, taking an atom to be all the points that lie nearest to it.", "In its projected form, r²SCAN sees the spin density only along the direction that is being tested, so a tilt of the spins away from that direction has no exchange field. Symmetry lets the spins cant when they lie along some of these directions. The projected form leaves out the energy of that canting, which can exceed the whole anisotropy, and reverse its sign.", "The finest k-mesh has 2,880 points. The directions' energies are summed on it by tetrahedra, which have no smearing but converge more slowly with the k-mesh. The density, the spin and orbital moments and the elements' shares have a Gaussian smearing of 0.1 eV. The PAW data and the cutoff, of 561 eV, are the defaults of the DFT code.", "The remaining notes are on the crystal's structure and ground state.", "The crystal's relaxation moved far from the starting structure."]}, "run_times": {"this_property": ["r²SCAN single point (12 atoms, 360 k-points, spin-polarised): 24 s on 8 vCPUs (Intel Xeon).", "NumPy and SciPy, dipolar sum over the spin density: 6 s on 8 vCPUs (Intel Xeon).", "r²SCAN single point with force-theorem magnetic anisotropy, continued from the converged state (12 atoms, 360 k-points, 2,880-point k-mesh for the non-self-consistent bands, spin-polarised): 4.9 min on 8 vCPUs (Intel Xeon).", "Together these used 43 vCPU-minutes."]}}